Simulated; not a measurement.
{"formula": "Sc6As2Te3S", "space_group": "C2/m", "property": "band gap", "method": {"name": "HSE06, without phonons or spin–orbit coupling, but for the values that name the coupling", "program": "dft", "known_error": "In our tests HSE06 closed several narrow gaps, of up to 0.3 eV, and an optical one of 0.75 eV. A zero can also be false where the real crystal has a lower symmetry."}, "notes": ["The calculation keeps the crystal's symmetry, so it could miss a gap that needs orbitals or charges to order, or atoms to pair."], "values": {"band_gap_eV": 0.0, "band_gap_with_spin_orbit_eV": 0.0}, "structure": {"cell": {"a": 17.505, "b": 3.949, "c": 8.048, "beta": 105.01}, "sites": [["Sc", "4i", 0.1534, 0, 0.5986], ["Sc", "4i", 0.1737, 0, 0.0612], ["Sc", "4i", 0.4929, 0, 0.2814], ["As", "4i", 0.3336, 0, 0.169], ["Te", "2a", 0, 0, 0], ["Te", "4i", 0.3324, 0, 0.6662], ["S", "2c", 0, 0, 0.5]], "relaxed_in": "r²SCAN", "starting_structure": "a calculated one from the Alexandria database"}, "ground_state": {"method": "r²SCAN", "program": "dft", "energy_above_hull_meV_per_atom": 46, "band_gap_eV": 0.0, "band_gap_with_spin_orbit_eV": 0.0, "magnetic_order": "none"}, "notes_on_the_results": {"notes": ["When HSE06 is made self-consistent with spin–orbit coupling, there is still no gap."]}, "run_times": {"this_property": ["HSE06 single point with band energies (12 atoms, 80 k-points, bands at 11 k-points): 47 s on 16 vCPUs (AMD EPYC).", "r²SCAN+SOC single point with band energies (12 atoms, 108 k-points, with a search for the band edges over many further k-points): 31 s on 16 vCPUs (AMD EPYC).", "HSE06+SOC single point with band energies (12 atoms, 80 k-points, bands at 3 k-points): 3.8 min on 32 vCPUs (AMD EPYC).", "Together these used 2.4 vCPU-hours."]}}